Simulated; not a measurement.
{"step": "SiH3N(CH3)2* → N(CH3)2* + SiH3*", "covered_by": "CH3*, 6 in the cell, or 3.8 a nm²", "face": "PtSi(011)", "about": "Part of a network of reactions for the thermal atomic layer deposition of PtSi on itself. The slab was cut from the crystal at rev-vdW-DF2's lattice (a = 5.657, b = 3.626, c = 5.967 Å), and is 8.2 Å thick, with its lowest 50% of atoms held and Si outermost. In rev-vdW-DF2 it had the lowest surface energy of 37 endings of 9 low-index faces that aren't polar, each in its smallest cell, at chemical potentials midway between those of the film's equilibria with its two neighbouring solids. In rev-vdW-DF2's tests of this slab with Cl, CO and an adatom, a finer k-mesh than the energies' moved an energy of adsorption by up to 0.02 eV (1.4%), and more held layers by 0.11 eV (9.7%), where the percentages are of those energies' mean size.", "method": "Plane-wave PAW DFT in our DFT code. rev-vdW-DF2 made the structures and vibrations, from starts that learned potentials proposed, and r²SCAN+rVV10, optB88-vdW and RPBE are single points on those structures. optB88-vdW is close kin to rev-vdW-DF2, so their agreement shows little. RPBE has no dispersion, so it binds large fragments too weakly, to the slab and to each other. A star marks what is adsorbed. Energies are electronic, with no zero-point energy unless they say so. PET-MAD ran with D3 dispersion. The slab is Pt48Si48, with its lowest 48 atoms held, in a cell of 1.58 nm² by 25 Å, with a dipole correction. Its k-mesh is 2×2 shifted for structures and 2×2 shifted for energies, which are extrapolated from a Gaussian smearing of 0.2 eV. Each energy had a search for lower electronic states. rev-vdW-DF2's also tested for a magnet, and the other methods have spin only where it found one. In a bond or a structure the slab's atoms are marked (s) and the layer's (l), and z is from the slab's highest atom under the layer alone. Atoms count as bonded within 1.22 times the sum of their covalent radii plus 0.1 Å, and hollows of different stacking aren't told apart. Wavenumbers are with the slab held still, so by the reduced mass the stretch of a bond to one of its atoms is too low, by up to about half where that atom is much the lighter. The layer is held still too, so the stretch of a heavy atom's bond to one of its light atoms can be several times too low. The layer's copies are spectators, and whatever the equation names is added to them. Every structure has that same count, which stay whole on the slab but are arranged anew, and its energy is taken against the layer alone, as its own search arranged it, which needn't be the lowest way. What is added can squeeze the spectators into the rest of a small cell, which can cost more than on a wide face at this coverage. Only a metal atom that is added, bare or in a complex, may bond to spectators, and not if one of its ligands is their like. Any other bond to one counts as another species, and so as another step. Whether such a layer would form, or last at a process's temperature, isn't tested here. Each reactant and product is at its lowest found, in a cell of its own with the whole layer. But SiH3N(CH3)2* was sought by landing the free molecule, so a lower form may lie behind a barrier. A path may pass through such a form, and the values still count from the given one.", "the_layer_alone_in_rev-vdW-DF2": {"copies_by_their_bonds": {"C to 1 Si": 6}}, "search": "The learned potential PET-MAD began 18 scans and 40 guesses with the bonds half made, tried tops in 112 further arrangements of the spectators, and refined the lowest. DFT tried 3 of its lowest paths, and a lower one may exist. Moves between sites, of the spectators too, are taken to be faster than the step.", "known_errors": ["Against 15 barriers of small molecules on Ru, Rh, Ir and NiAl, derived from measurements (three are those of functionals that match molecular beams, one of them RPBE), the mean absolute error was 0.41 eV (46% of the mean size) in rev-vdW-DF2, 0.50 (55%) in r²SCAN+rVV10, 0.35 (39%) in optB88-vdW and 0.16 (18%) in RPBE. On average rev-vdW-DF2 put the 7 from the gas 0.56 eV (77%) too low, the 5 splittings on the surface 0.29 eV (31%) too low and the 3 recombinations 0.28 eV (22%) too high. In rev-vdW-DF2, 29 differences between them of over 0.2 eV (0.87 on average) were 58% off, and 86% had the right sign. So rev-vdW-DF2 missed our pass mark (0.2 eV and 25%, with differences under 50% off and 85% right in sign). RPBE met it. Trends between faces are barely tested. No measured case had a halogen, a precursor or a large ligand, or was on Mo or a silicide.", "That check is of clean faces. Among spectators only two values were checked, water's binding among O on Ru and CO's barrier to burning among O on Rh (with 0.44 of a layer, against the measured 0.5), and the mean absolute error was 0.18 eV (20% of the mean size) in rev-vdW-DF2, 0.33 (37%) in r²SCAN+rVV10, 0.18 (21%) in optB88-vdW and 0.27 (30%) in RPBE. These are too few for a pass.", "A lower arrangement may exist. A fragment that is no step's reactant has seldom had such a start.", "Of 161 random states and tops on covered faces, a search twice as long from another seed found one lower by over 0.1 eV for 29 (18%), by 1.12 eV at most, and only a higher one for 25. It found one for 1 of the 2 that had none.", "In 14 random cases with no spin in the narrower cells, VASP's r²SCAN+rVV10 gave the saddles' heights over their two ends within 0.008 eV of this program's on average (1.0% of their mean size), and 0.04 eV at worst."], "outcome": "The top is a saddle that was converged on DFT's forces, with a negative curvature along its mode. DFT relaxations from its two sides gave the structures before and after it. Those could stop at 0.05 eV/Å, so either may be a shelf and no true minimum.", "top_above_the_reactants_eV": {"covered": {"rev-vdW-DF2": 0.38, "r²SCAN+rVV10": 0.38, "optB88-vdW": 0.41, "RPBE": 0.45, "range": "0.07 eV, 17% of their mean size (0.03 eV without RPBE)"}, "clean": {"rev-vdW-DF2": 0.46, "r²SCAN+rVV10": 0.49, "optB88-vdW": 0.52, "RPBE": 0.53}}, "top_above_the_free_molecule_eV": {"covered": {"rev-vdW-DF2": -0.66, "r²SCAN+rVV10": -0.85, "optB88-vdW": -0.69, "RPBE": 0.78, "range": "1.63 eV, 219% of their mean size (0.19 eV without RPBE)", "signs": "differ, but only by RPBE's"}, "clean": {"rev-vdW-DF2": -0.93, "r²SCAN+rVV10": -1.14, "optB88-vdW": -0.91, "RPBE": 0.22}}, "rise_of_the_top_from_the_clean_face_eV": {"rev-vdW-DF2": 0.27, "r²SCAN+rVV10": 0.28, "optB88-vdW": 0.22, "RPBE": 0.56, "range": "0.34 eV, 102% of their mean size (0.06 eV without RPBE)", "signs": "agree"}, "rates": {"about": "By transition-state theory, at kT/h over the highest in free energy of the top and the two sides, with no tunnelling, diffusion or count of equivalent paths. Where two fragments meet, a constant is per site, and is to be multiplied by both coverages. The adsorbate's atoms vibrate harmonically on a rigid slab, with imaginary modes and those under 50 cm⁻¹ raised to that, which understates the entropy of what is loosely bound. They leave out the layer's own vibrations and the entropy of its arrangements. The products apart have no energy here, so no rise to them is counted.", "°C": [200, 300, 400], "forward": {"rev-vdW-DF2_zero_point_change_to_the_top_eV": -0.02, "rev-vdW-DF2_prefactor_over_the_top_at_300_°C_per_s": "2.0e+12", "log10_rate_constant_per_s": {"rev-vdW-DF2": [8.5, 9.2, 9.6], "r²SCAN+rVV10": [8.5, 9.1, 9.6], "optB88-vdW": [8.2, 8.9, 9.4], "RPBE": [7.8, 8.6, 9.1], "range": [0.7, 0.6, 0.5], "range_without_RPBE": [0.3, 0.3, 0.2]}}, "from_the_gas": {"about": "Of an ideal gas that is trapped at every collision, and then either leaves or takes this step, on 15 sites a nm². It assumes a free way to where the path begins, which may be a ready hole in the layer, so the real chance may be orders of magnitude lower.", "collisions_per_site_and_s_at_10_Pa": [9300.0, 8500.0, 7800.0], "log10_chance_per_collision_if_the_way_in_is_free": {"rev-vdW-DF2": [-0.2, -0.8, -1.5], "r²SCAN+rVV10": [0.0, 0.0, -0.3], "optB88-vdW": [-0.1, -0.6, -1.3], "RPBE": [-15.1, -13.5, -12.3], "range": [15.1, 13.5, 12.0], "range_without_RPBE": [0.2, 0.8, 1.2]}}}, "in_rev-vdW-DF2": {"apart": {"SiH3N(CH3)2*": "N to 1 Si", "SiH3*": "Si to 1 Si"}, "along_the_path": {"before": {"eV_against_the_top_on_the_structures_mesh": -0.38, "parting_N5–Si10_Å": 1.85, "bonded": "N to 1 Si"}, "top": {"eV_against_the_top_on_the_structures_mesh": 0.0, "parting_N5–Si10_Å": 2.03, "bonded": "N to 1 Si; Si to 1 Pt"}, "after": {"eV_against_the_top_on_the_structures_mesh": -0.69, "parting_N5–Si10_Å": 3.17, "bonded": "N to 1 Si; Si to 1 Pt"}}, "at_the_top": {"bonds_to_the_slab_Å": {"N5–Si(s)": [1.87], "Si10–Pt(s)": [2.84]}, "own_bonds_Å": {"C1–N5": 1.49, "N5–C6": 1.49, "N5–Si10": 2.03, "Si10–H11": 1.51, "Si10–H12": 1.49, "Si10–H13": 1.5}, "bader_charge_e": -0.25, "bader_charges_e": {"C1": 0.27, "N5": -1.47, "C6": 0.27, "Si10": 2.44}, "work_function_eV": {"the_layer_alone": 4.23, "with_it": 3.92}, "wavenumbers_cm-1": "191i 79 102 113 219 245 249 262 292 305 317 432 490 578 664 861 866 918 992 1056 1071 1095 1148 1204 1378 1404 1417 1425 1440 1446 2009 2074 2188 2913 2938 2981 3009 3030 3042", "to_the_nearest_spectators_Å": ["H13–H(l) 2.28", "H12–H(l) 2.69", "H8–H(l) 2.74"], "structure_Å": "C1 0.00 0.00 2.30; H2 1.01 0.44 2.26; H3 -0.33 -0.07 3.35; H4 -0.69 0.64 1.73; N5 0.02 -1.37 1.72; C6 1.05 -2.17 2.45; H7 1.13 -3.17 2.01; H8 2.03 -1.67 2.36; H9 0.76 -2.25 3.51; Si10 -1.85 -2.10 1.97; H11 -1.44 -2.34 3.40; H12 -2.57 -0.80 1.91; H13 -2.85 -3.21 1.85; Si(s) 0.33 -1.46 -0.12; Pt(s) -1.64 -2.73 -0.79; H(l) -5.11 -3.07 2.14; H(l) -4.63 0.86 2.41; H(l) 4.21 -3.27 1.96"}}, "notes": ["In RPBE the reactant lies above the free molecule at this structure, so barriers and rates from that state mean little there."], "doubts": ["The barrier to getting through the layer from the gas has no estimate here, and may be what limits this step."], "run_times": ["a search for a fragment's layers with the learned potential PET-MAD (176 atoms): 6,573 s on 16 vCPUs (AMD EPYC).", "anneals by molecular dynamics, and relaxations with a learned potential, and not DFT (120 atoms): 118 s on one shared H100.", "relaxations with a learned potential, and not DFT (120 atoms): 1 s on one shared H100.", "rev-vdW-DF2 relaxation of a slab in our DFT code, 4 runs (120 atoms): 216 to 423 s each on 16 vCPUs (AMD EPYC).", "rev-vdW-DF2 single point on a slab in our DFT code, with a search for lower electronic states, 3 runs (120 to 133 atoms): 105 to 474 s each on 16 vCPUs (AMD EPYC, Intel Xeon).", "a search for a fragment's poses with the learned potential PET-MAD (109 atoms): 1,189 s on 16 vCPUs (Intel Xeon).", "a search for a step's saddles with the learned potential PET-MAD, 2 runs (109 to 133 atoms): 1,421 to 2,553 s each on 16 vCPUs (AMD EPYC).", "a search for a fragment's poses among spectators with the learned potential PET-MAD (133 atoms): 435 s on 16 vCPUs (AMD EPYC).", "rev-vdW-DF2 search for a saddle and its ends in our DFT code, with the learned potential PET-MAD choosing the steps (133 atoms): 1,938 s on 16 vCPUs (Intel Xeon).", "r²SCAN+rVV10 single point on a slab in our DFT code, with a search for lower electronic states, 2 runs (120 to 133 atoms): 239 to 272 s each on 16 vCPUs (AMD EPYC, Intel Xeon).", "optB88-vdW single point on a slab in our DFT code, with a search for lower electronic states, 2 runs (120 to 133 atoms): 70 to 87 s each on 16 vCPUs (AMD EPYC, Intel Xeon).", "RPBE single point on a slab in our DFT code, with a search for lower electronic states, 2 runs (120 to 133 atoms): 45 s each on 16 vCPUs (AMD EPYC).", "rev-vdW-DF2 force constants of an adsorbate by finite differences in our DFT code, 3 runs (133 atoms): 584 to 1,099 s each on 16 vCPUs (Intel Xeon)."]}